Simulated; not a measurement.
{"formula": "Li3CuF7", "space_group": "Cm", "property": "band gap", "method": {"name": "HSE06, without phonons or spin–orbit coupling", "program": "dft", "known_error": "In our tests on 44 magnetic insulators of 3d metals, HSE06 missed the measured gap, mostly an edge of absorption, by 0.7 eV on average, and was usually too wide."}, "notes": ["Whether the gap is direct is judged in the zone of the magnetic cell, which is twice as large as the crystal's primitive cell and folds its bands.", "HSE06 can hold up moments and open a false gap in a compound of more than divalent copper that is really a metal.", "The remaining notes are on the crystal's structure and ground state.", "r²SCAN can choose the wrong magnetic order, or give one to a crystal that really has none."], "caution": "The crystal's structure or ground state is in some doubt; see the notes after the results.", "values": {"band_gap_eV": 0.91, "gap_type": "indirect", "least_direct_gap_eV": 0.99, "sizes_of_the_largest_moments_within_atomic_spheres_μB": {"Cu": 0.78, "F": 0.19}}, "structure": {"cell": {"a": 7.294, "b": 6.627, "c": 5.248, "beta": 109.46}, "sites": [["Li", "2a", 0, 0, 0], ["Li", "4b", 0.1372, 0.2339, 0.532], ["Cu", "2a", 0.4861, 0, 0.8778], ["F", "2a", 0.0279, 0, 0.3556], ["F", "2a", 0.2256, 0, 0.879], ["F", "2a", 0.7238, 0, 0.7917], ["F", "4b", 0.0601, 0.3084, 0.1287], ["F", "4b", 0.412, 0.1954, 0.6218]], "relaxed_in": "r²SCAN", "starting_structure": "a calculated one from the Alexandria database"}, "ground_state": {"method": "r²SCAN", "program": "dft", "energy_above_hull_meV_per_atom": 73, "band_gap_eV": 0.27, "magnetic_order": "antiferromagnetic", "kind_of_order_is_decided_in_this_method": false}, "notes_on_the_results": {"notes": ["The remaining notes are on the crystal's structure and ground state.", "The magnetic order is undecided, since the lowest states are too close to rank with confidence."]}, "run_times": {"this_property": ["HSE06 single point with band energies, 3 runs (22 atoms, 36 k-points, spin-polarised): from 78 s (bands at 5 k-points) to 97 s (bands at 7 k-points) on 16 vCPUs (Intel Xeon), summing to 4.5 min.", "PBEsol+U single point, 6 runs (22 atoms, 12 k-points, spin-polarised): 15 to 20 s each on 4 vCPUs (Intel Xeon), summing to 1.8 min.", "PBEsol+U search for the lowest filling of the orbitals (22 atoms, 12 k-points, spin-polarised, light settings): 30 s on 4 vCPUs (Intel Xeon).", "Together these used 82 vCPU-minutes."]}}